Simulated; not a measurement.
{"series": "Binding of C₃H₄N₂, to give Zn(II) with n × pyrazole, at a net charge of +2", "what_changes": "the number of ligands, n", "about": "These values are gathered from the members' own records, and the series may have further members that aren't given here. A pair of members is compared in the methods that have both. The methods disagree on it if two put it in opposite orders, each by more than any stated margin, and it's otherwise too close to tell if one is within that margin. Signs are counted likewise. A percentage is null where the mean size is within the margin. Agreement between methods doesn't show that they're right.", "quantities": [{"quantity": "log₁₀ K of binding, with 12 outer waters", "methods_and_checks": ["Single points in def2-TZVPD and SMD water, with any CCSD(T) in a local approximation (DLPNO) and near its basis limit, on B3LYP-D4's structures and vibrations of the lowest forms that a learned potential proposed, at 25 °C. Any CCSD(T) has ωB97M-V's outer waters. All methods share their arrangements, which scatter by about 6 kJ/mol a solute, so small differences between members may be chance. Against 553 binding constants that were measured, or follow from measured constants, ωB97M-V's values with 12 outer waters were 2.5 powers of ten off on average (50% of their mean size), with a mean error of +1.8. The other methods' average misses were: PBE0-D3(BJ) 3.3, r²SCAN-D4 2.9, CCSD(T) 2.5 (on 131). Between like-charged cases that differ only in the ion or the ligand, the 2741 changes were off by 67% of their measured mean size, and 92% of the 1754 of a power of ten or more had the right sign. Within one oxidation state, the 2708 changes were off by 67% of their measured mean size, and 92% of the 1736 of a power of ten or more had the right sign. The check of ωB97M-V, whose marks were 2 powers of ten, 50% and 85%, was missed."], "members": [{"member": "n = 1", "note": "[Zn(H₂O)₆]²⁺ + C₃H₄N₂ ⇌ [Zn(C₃H₄N₂)(H₂O)₅]²⁺ + H₂O.", "ωB97M-V": 3.7, "PBE0-D3(BJ)": 3.0, "r²SCAN-D4": 3.3, "CCSD(T)": 3.7}, {"member": "n = 2", "note": "[Zn(C₃H₄N₂)(H₂O)₅]²⁺ + C₃H₄N₂ ⇌ [Zn(C₃H₄N₂)₂(H₂O)₄]²⁺ + H₂O.", "ωB97M-V": 1.5, "PBE0-D3(BJ)": 2.2, "r²SCAN-D4": 1.0}], "agreement": {"margin": 0.5, "all methods": {"on_each_member's_sign": {"agree": 2, "disagree": 0}, "on_each_pair's_order": {"agree": 1, "disagree": 0}}, "PBE0-D3(BJ) against ωB97M-V": {"on_each_member's_sign": {"agree": 2, "disagree": 0}, "on_each_pair's_order": {"agree": 1, "disagree": 0}, "mean_difference": 0.0, "mean_absolute_difference_as_percent_of_the_mean_size": 26.9, "mean_absolute_difference_in_changes_between_members_as_percent_of_their_mean_size": 63.6}, "r²SCAN-D4 against ωB97M-V": {"on_each_member's_sign": {"agree": 2, "disagree": 0}, "on_each_pair's_order": {"agree": 1, "disagree": 0}, "mean_difference": -0.45, "mean_absolute_difference_as_percent_of_the_mean_size": 17.3, "mean_absolute_difference_in_changes_between_members_as_percent_of_their_mean_size": 4.5}}}, {"quantity": "log₁₀ K of binding, with no outer waters", "methods_and_checks": ["Single points in def2-TZVPD and SMD water, with any CCSD(T) in a local approximation (DLPNO) and near its basis limit, on B3LYP-D4's structures and vibrations of the lowest forms that a learned potential proposed, at 25 °C. Each species' form was chosen by ωB97M-V, allowing for outer waters, and so needn't be its lowest without them, or in another method. Against 553 binding constants that were measured, or follow from measured constants, ωB97M-V's values with no outer waters were 9.3 powers of ten off on average (185% of their mean size), with a mean error of +9.3. The other methods' average misses were: PBE0-D3(BJ) 10.0, r²SCAN-D4 10.1, LC-ωPBE-D3(BJ) 10.4, CCSD(T) 9.1 (on 188). Between like-charged cases that differ only in the ion or the ligand, the 2741 changes were off by 121% of their measured mean size, and 93% of the 1754 of a power of ten or more had the right sign. Within one oxidation state, the 2708 changes were off by 120% of their measured mean size, and 93% of the 1736 of a power of ten or more had the right sign. The check of ωB97M-V, whose marks were 2 powers of ten, 50% and 85%, was missed."], "members": [{"member": "n = 1", "note": "[Zn(H₂O)₆]²⁺ + C₃H₄N₂ ⇌ [Zn(C₃H₄N₂)(H₂O)₅]²⁺ + H₂O.", "ωB97M-V": 1.8, "PBE0-D3(BJ)": 2.3, "r²SCAN-D4": 1.6, "LC-ωPBE-D3(BJ)": 2.8, "CCSD(T)": 1.8}, {"member": "n = 2", "note": "[Zn(C₃H₄N₂)(H₂O)₅]²⁺ + C₃H₄N₂ ⇌ [Zn(C₃H₄N₂)₂(H₂O)₄]²⁺ + H₂O.", "ωB97M-V": 1.5, "PBE0-D3(BJ)": 1.9, "r²SCAN-D4": 1.3, "LC-ωPBE-D3(BJ)": 2.5}], "agreement": {"margin": 0.5, "all methods": {"on_each_member's_sign": {"agree": 2, "disagree": 0}, "on_each_pair's_order": {"agree": 0, "disagree": 0, "too_close_to_tell": 1}}, "PBE0-D3(BJ) against ωB97M-V": {"on_each_member's_sign": {"agree": 2, "disagree": 0}, "on_each_pair's_order": {"agree": 0, "disagree": 0, "too_close_to_tell": 1}, "mean_difference": 0.45, "mean_absolute_difference_as_percent_of_the_mean_size": 27.3, "mean_absolute_difference_in_changes_between_members_as_percent_of_their_mean_size": null}, "r²SCAN-D4 against ωB97M-V": {"on_each_member's_sign": {"agree": 2, "disagree": 0}, "on_each_pair's_order": {"agree": 0, "disagree": 0, "too_close_to_tell": 1}, "mean_difference": -0.2, "mean_absolute_difference_as_percent_of_the_mean_size": 12.1, "mean_absolute_difference_in_changes_between_members_as_percent_of_their_mean_size": null}, "LC-ωPBE-D3(BJ) against ωB97M-V": {"on_each_member's_sign": {"agree": 2, "disagree": 0}, "on_each_pair's_order": {"agree": 0, "disagree": 0, "too_close_to_tell": 1}, "mean_difference": 1.0, "mean_absolute_difference_as_percent_of_the_mean_size": 60.6, "mean_absolute_difference_in_changes_between_members_as_percent_of_their_mean_size": null}}}, {"quantity": "the product's shortest bond from the centre to that ligand, in Å", "methods_and_checks": ["B3LYP-D4 in C-PCM water, with no outer waters. Each species' form was chosen by ωB97M-V, allowing for outer waters, and so needn't be its lowest without them, or in another method."], "members": [{"member": "n = 1", "note": "In [Zn(C₃H₄N₂)(H₂O)₅]²⁺.", "B3LYP-D4": 2.067}, {"member": "n = 2", "note": "In [Zn(C₃H₄N₂)₂(H₂O)₄]²⁺.", "B3LYP-D4": 2.081}]}]}